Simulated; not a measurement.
{"formula": "RbSrSbS4", "space_group": "P2_1/m", "property": "orbital make-up of the electronic states", "method": {"name": "r²SCAN+rVV10, with Löwdin's projections of the states", "program": "our DFT code", "known_error": "In our tests on 61 crystals, our DFT code and VASP agreed within 0.05 eV on a centre and 1 point on a share nine times in ten, but another choice of orbitals often changes a share by 10 to 60% of itself, and typically moves a centre by 0.1 eV, or by 0.3 for an early metal's d and 0.7 for a metal's p."}, "notes": ["Our DFT code projects the states on free atoms' orbitals, made orthogonal by Löwdin's method, and our own script averages over energy, so counts and shares are approximate.", "A shell's centre is the mean energy of the middle 80% of its filled states, over all its element's atoms, and its marks are the means around their 10% and 90% points. Its count includes its share of the bonds, so a formally empty shell has one too.", "Energies are from the valence-band top, and states are counted down to −17 eV. A shell may have gaps between its marks, so its centre is a mean and needn't be a level. Weight in a distant band can pull a mark far out, and the centre too.", "The shares of the highest filled and the lowest empty state are means over any states that are degenerate with them. Those within 0.3 eV can differ, since a flatter band nearby can outweigh that state.", "The rest of the states lies in shells that aren't named, such as most elements' outer s, or in no orbital, as between the atoms. Most metals' empty p shells aren't projected on, so their neighbours' counts and shares take in part of that weight.", "The empty d shell of Sr is projected on for the shares, and not for the counts.", "The d shell of Sr is wide enough to take in part of the neighbours' states, so its weight in the filled states can be too high.", "These states are calculated without spin–orbit coupling, which would split Rb 4p and Sb 5p.", "The remaining notes are on the crystal's structure and ground state.", "The gap in r²SCAN+rVV10 is typically 20 to 30% too narrow, by our tests."], "values": {"filled_shells": {"Rb 4p": {"electrons_per_atom": 6.0, "centre_eV": -9.89, "lower_mark_eV": -10.0, "upper_mark_eV": -9.8}, "Sb 5s": {"electrons_per_atom": 1.3, "centre_eV": -10.47, "lower_mark_eV": -13.7, "upper_mark_eV": -7.1}, "Sb 5p": {"electrons_per_atom": 2.6, "centre_eV": null, "lower_mark_eV": null, "upper_mark_eV": -3.2}, "S 3p": {"electrons_per_atom": 4.9, "centre_eV": -1.52, "lower_mark_eV": -4.1, "upper_mark_eV": -0.5}}, "shares_within_0.3_eV_of_the_valence_band_top_percent": {"S 3p": 95, "Sr 4d": 2, "the rest": 2}, "shares_within_0.3_eV_of_the_conduction_band_bottom_percent": {"S 3p": 54, "Sb 5s": 30, "Sr 4d": 4, "the rest": 11}, "shares_of_the_highest_filled_state_percent": {"S 3p": 96, "Sr 4d": 1, "the rest": 3}, "shares_of_the_lowest_empty_state_percent": {"S 3p": 50, "Sb 5s": 23, "Sr 4d": 1, "the rest": 26}}, "structure": {"cell": {"a": 7.032, "b": 6.941, "c": 8.934, "beta": 107.42}, "sites": [["Rb", "2e", 0.2338, 0.25, 0.4369], ["Sr", "2e", 0.266, 0.25, 0.9433], ["Sb", "2e", 0.7171, 0.25, 0.8154], ["S", "2e", 0.9155, 0.25, 0.0769], ["S", "2e", 0.9131, 0.25, 0.6474], ["S", "4f", 0.5021, 0.0111, 0.2263]], "relaxed_in": "r²SCAN+rVV10", "starting_structure": "a calculated one from the Alexandria database"}, "ground_state": {"method": "r²SCAN+rVV10", "program": "our DFT code", "energy_above_hull_meV_per_atom": 14, "magnetic_order": "none"}, "notes_on_the_results": {"notes": ["Part of Sb 5p lies far down, among the s bands, which pull its lower mark down to −11.8 eV, and can pull its centre too, which comes out at −5.82 eV, so neither is given as a value.", "The highest energy at which Rb 4p holds most of the states is −9.77 eV, and the next band begins 2.30 eV above that."]}, "run_times": {"this_property": ["Our DFT code, r²SCAN+rVV10 single point with density of states, 2 runs (14 atoms, 48 k-points, 504-point k-mesh for the density of states): 31 to 56 s each on 16 vCPUs.", "Of these, the runs added for the analysis of the shells (methods run: r²SCAN+rVV10) used 15 vCPU-minutes.", "Of these, the runs added for the analysis of the band edges (methods run: r²SCAN+rVV10) used 8.3 vCPU-minutes.", "A calculation may also rest on runs that weren't added for it."]}}